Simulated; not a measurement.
{"material": "amorphous Si₆₀H₃₁C₉ at 2.313 g/cm³", "family": "covalent amorphous films", "design": {"base": "Si", "second": "H", "second_percent": 31, "third": "C", "third_percent": 9, "fourth": null, "fourth_percent": 0, "packing": 105}, "nominal_atomic_percent": {"C": 9.0, "H": 31.0, "Si": 60.0}, "method": "One cell of this glass, which learned potentials quenched from the melt and DFT then relaxed. One cell's values scatter about the glass's. Springs hindered gas molecules from forming while it was hot, and where there is Si they also hinder any O from bonding to C or H. The density is an input. So fast a quench leaves far more dangling bonds than a real film has, and the composition may really crystallise or unmix. VASP then calculated the cells in r²SCAN+rVV10 at one k-point, without spin. A cell counts as relaxed if no force is over 0.15 eV/Å. A learned potential proposes how the ions follow a strain or a field, and directions in which it slides are pinned. That can leave one cell's modulus a fifth too high. The moduli are Voigt's averages, an upper bound. Neighbours are counted within 0.4 Å of the sum of their covalent radii but not across four-membered rings, and their means are over the atoms other than hydrogen. The mean bond length averages each kind of bond's median, and leaves out bonds to hydrogen. The formation energy is from the elements' crystals and molecules, whose runs had their own cutoff and k-meshes, with no correction. The electrons' responses are plain r²SCAN's. The spectrum is of independent electrons on a finer mesh, with the empty bands raised by HSE06's shift. The index is at 633 nm, from ε∞ in a finite field, with that spectrum's dispersion. A defect's absorption can pull a cell's index below √ε∞.", "check_against_measurements": {"summary": "Against measurements on deposited films, at their measured densities, this method's mean error, and its root-mean-square error in a change, were: Young's modulus 15% high and 31% (9 cases, and 4 with no value); index 31% high and 76% (10 cases, and 7 with no value); dielectric constant κ 4% low and 23% (13 cases, and 1 with no value). Over amorphous materials of all sorts, they were 1% high and 2% for 50 bond lengths, and 1% high and 13% for 53 coordination numbers. The index did no better than predicting no change. No formation energy or thermal conductivity was compared.", "properties": {"Young's modulus": {"bar": "missed, with an error in a change of 31%, against a bar of 22% and 143% for predicting no change", "least_change_taken_as_resolved": "37%"}, "dielectric constant κ": {"bar": "missed, with an error in a change of 23%, against a bar of 15% and 40% for predicting no change", "least_change_taken_as_resolved": "27%"}, "mean bond length": {"bar": "missed, with an error in a change of 2.7% among films, against a bar of 2% and 22% for predicting no change", "least_change_taken_as_resolved": "4%"}, "mean coordination number": {"bar": "missed, with an error in a change of 13% (15% among films), against a bar of 10% and 69% for predicting no change", "least_change_taken_as_resolved": "17%"}}, "failed": {"refractive index": "an error in a change of 76%, against a bar of 3.5% and 18% for predicting no change"}}, "caution": "Some of these results are doubtful; see the notes after them.", "atoms_in_the_cell": {"C": 11, "H": 40, "Si": 77}, "density_g_per_cm3": 2.313, "youngs_modulus_gpa": 95.033, "mean_coordination": 4.08, "mean_bond_length_angstrom": 2.283, "formation_energy_ev_per_atom": 0.195, "pressure_gpa": 6.368, "bulk_modulus_gpa": 77.813, "shear_modulus_gpa": 36.651, "hse06_gap_between_levels_at_gamma_ev": 0.321, "failures": ["It gave no response to a field. Its gap in r²SCAN is under 0.25 eV, which is too narrow for a finite field."], "structure_from_the_learned_potential": {"cubic_cell_side_angstrom": 11.879, "positions_angstrom": {"C": [[4.067, 10.758, 11.825], [4.433, 9.33, 11.521], [7.467, 4.162, 10.509], [7.889, 7.858, 9.836], [7.122, 7.018, 2.488], [5.913, 10.362, 3.786], [6.125, 6.772, 3.588], [5.137, 10.463, 6.927], [6.576, 7.108, 9.959], [6.904, 11.015, 9.947], [5.605, 8.932, 0.488]], "H": [[5.107, 9.665, 4.003], [7.383, 10.706, 10.863], [3.56, 11.249, 10.996], [4.061, 10.357, 6.822], [8.273, 7.971, 0.598], [6.221, 4.32, 2.628], [4.96, 11.34, 0.175], [3.424, 10.811, 0.826], [6.94, 8.665, 7.635], [6.241, 10.226, 2.762], [5.916, 1.018, 8.518], [10.355, 6.756, 1.233], [7.028, 8.246, 5.348], [1.846, 10.027, 2.452], [5.301, 6.172, 3.229], [4.169, 8.324, 2.537], [3.59, 8.669, 11.726], [8.425, 7.631, 8.912], [5.678, 7.866, 0.617], [7.07, 8.039, 2.136], [4.923, 6.433, 1.313], [6.541, 9.293, 0.081], [5.488, 9.355, 1.477], [7.742, 8.934, 9.845], [5.406, 10.19, 7.942], [5.696, 7.695, 3.962], [1.536, 6.578, 0.805], [6.952, 6.368, 1.633], [7.319, 11.015, 0.985], [5.778, 7.6, 9.391], [6.542, 6.243, 4.447], [6.238, 7.129, 10.991], [6.005, 10.418, 9.816], [7.58, 10.808, 9.115], [6.76, 10.124, 4.429], [5.612, 3.162, 6.932], [8.153, 6.836, 2.779], [5.625, 9.777, 6.244], [4.651, 9.193, 10.461], [8.993, 9.288, 5.896]], "Si": [[3.661, 1.145, 7.761], [11.81, 0.59, 2.402], [8.136, 0.324, 6.729], [10.286, 2.884, 4.668], [1.804, 11.301, 3.225], [8.954, 5.032, 11.266], [0.992, 9.32, 11.581], [11.055, 7.758, 2.089], [3.5, 6.159, 10.348], [1.511, 4.752, 6.675], [9.832, 1.011, 0.938], [2.938, 7.83, 8.791], [4.47, 4.821, 8.728], [1.397, 7.938, 1.463], [11.564, 0.776, 8.604], [5.44, 0.252, 4.082], [10.983, 8.193, 10.841], [4.001, 7.512, 6.717], [4.927, 2.039, 11.208], [4.223, 4.104, 4.561], [11.268, 7.509, 7.459], [0.913, 4.958, 4.406], [2.012, 1.377, 6.213], [11.856, 6.111, 10.223], [1.18, 6.385, 8.288], [0.271, 8.278, 5.496], [10.191, 11.104, 7.519], [4.732, 5.343, 0.344], [3.772, 2.77, 9.352], [1.939, 0.046, 9.118], [2.923, 4.217, 1.254], [0.611, 2.741, 7.629], [1.764, 11.005, 5.508], [0.183, 11.38, 0.316], [8.08, 2.561, 9.725], [10.432, 3.566, 6.933], [10.003, 1.388, 10.34], [8.809, 4.473, 3.739], [6.55, 3.651, 3.958], [5.617, 0.327, 6.526], [6.361, 7.652, 6.733], [11.762, 4.082, 1.35], [8.562, 8.476, 4.72], [8.942, 0.944, 4.617], [9.553, 9.425, 2.78], [6.363, 3.686, 0.037], [1.542, 3.263, 9.797], [1.564, 1.13, 11.216], [10.417, 11.278, 3.792], [8.776, 10.783, 1.102], [8.91, 7.37, 11.298], [11.061, 9.341, 8.817], [7.938, 2.335, 1.234], [10.559, 4.286, 9.744], [2.945, 7.796, 3.163], [3.767, 5.194, 6.557], [1.655, 5.072, 11.359], [6.88, 3.654, 6.312], [8.488, 2.467, 7.463], [9.342, 6.335, 4.951], [2.559, 8.718, 5.298], [2.578, 2.448, 4.26], [10.053, 11.0, 11.05], [3.23, 1.897, 0.861], [9.759, 5.786, 7.142], [0.377, 2.862, 3.319], [11.614, 2.741, 11.364], [3.53, 0.848, 2.91], [7.453, 5.672, 7.249], [11.425, 10.471, 5.669], [6.45, 0.922, 9.914], [2.868, 5.445, 3.267], [11.375, 6.698, 4.056], [6.622, 5.337, 9.341], [1.54, 9.647, 9.317], [9.413, 4.174, 1.523], [7.157, 1.551, 3.278]]}}, "structure_relaxed_by_dft": {"cubic_cell_side_angstrom": 11.879, "positions_angstrom": {"C": [[3.98, 10.637, 0.187], [4.422, 9.262, 11.641], [7.454, 4.175, 10.538], [7.94, 7.848, 9.763], [7.212, 6.924, 2.391], [5.935, 10.331, 3.846], [6.206, 6.75, 3.504], [5.05, 10.437, 6.955], [6.592, 7.161, 9.884], [6.82, 10.98, 9.932], [5.691, 8.916, 0.487]], "H": [[5.128, 9.625, 4.056], [7.419, 10.611, 10.754], [3.182, 11.042, 11.442], [3.961, 10.376, 6.971], [8.325, 8.027, 0.541], [6.252, 4.171, 2.455], [4.818, 11.338, 0.145], [3.631, 10.607, 1.222], [6.958, 8.699, 7.603], [6.336, 10.15, 2.85], [5.825, 1.087, 8.675], [10.368, 6.785, 1.172], [6.998, 8.217, 5.356], [1.808, 10.078, 2.508], [5.365, 6.148, 3.169], [4.198, 8.381, 2.515], [3.645, 8.525, 11.877], [8.483, 7.55, 8.86], [5.824, 7.852, 0.601], [7.223, 7.95, 2.038], [4.92, 6.515, 1.355], [6.568, 9.314, 11.866], [5.656, 9.334, 1.49], [7.859, 8.934, 9.724], [5.42, 10.15, 7.938], [5.793, 7.702, 3.832], [1.503, 6.586, 0.834], [6.995, 6.279, 1.536], [7.259, 11.041, 0.95], [5.829, 7.634, 9.242], [6.629, 6.249, 4.38], [6.199, 7.265, 10.892], [5.891, 10.41, 9.884], [7.378, 10.814, 9.003], [6.751, 10.161, 4.556], [5.6, 3.159, 6.99], [8.235, 6.677, 2.679], [5.418, 9.737, 6.212], [4.552, 9.199, 10.555], [8.975, 9.265, 5.873]], "Si": [[3.717, 1.203, 7.785], [11.713, 0.596, 2.359], [8.103, 0.331, 6.739], [10.285, 2.874, 4.76], [1.749, 11.394, 3.208], [8.973, 5.014, 11.284], [0.975, 9.308, 11.541], [11.049, 7.781, 2.051], [3.584, 6.206, 10.313], [1.519, 4.838, 6.635], [9.782, 1.008, 0.892], [2.924, 7.838, 8.744], [4.496, 4.817, 8.709], [1.393, 7.964, 1.446], [11.617, 0.81, 8.561], [5.445, 0.241, 4.065], [11.012, 8.14, 10.766], [4.007, 7.527, 6.664], [4.926, 2.078, 11.292], [4.237, 4.142, 4.527], [11.201, 7.554, 7.402], [0.916, 5.019, 4.391], [2.057, 1.44, 6.242], [0.004, 6.055, 10.167], [1.129, 6.447, 8.225], [0.259, 8.319, 5.457], [10.188, 11.138, 7.493], [4.739, 5.427, 0.381], [3.784, 2.792, 9.413], [1.995, 0.068, 9.136], [2.879, 4.293, 1.22], [0.633, 2.824, 7.627], [1.778, 11.078, 5.501], [0.135, 11.346, 0.298], [8.067, 2.538, 9.806], [10.392, 3.559, 7.045], [10.054, 1.433, 10.354], [8.791, 4.383, 3.71], [6.523, 3.66, 3.935], [5.573, 0.292, 6.51], [6.381, 7.647, 6.737], [11.798, 4.105, 1.451], [8.594, 8.415, 4.704], [8.927, 0.941, 4.638], [9.506, 9.415, 2.742], [6.343, 3.756, 0.106], [1.545, 3.278, 9.789], [1.547, 1.127, 11.258], [10.368, 11.255, 3.775], [8.72, 10.832, 1.093], [8.936, 7.367, 11.256], [11.051, 9.373, 8.79], [7.879, 2.282, 1.209], [10.58, 4.208, 9.787], [2.964, 7.849, 3.134], [3.783, 5.207, 6.537], [1.768, 5.132, 11.245], [6.855, 3.632, 6.309], [8.433, 2.463, 7.537], [9.35, 6.261, 4.887], [2.552, 8.759, 5.274], [2.576, 2.485, 4.275], [10.014, 11.023, 11.008], [3.193, 1.959, 0.89], [9.754, 5.788, 7.079], [0.353, 2.874, 3.42], [11.662, 2.808, 11.435], [3.527, 0.888, 2.926], [7.467, 5.654, 7.248], [11.441, 10.518, 5.644], [6.435, 0.912, 10.031], [2.876, 5.493, 3.247], [11.368, 6.738, 4.018], [6.628, 5.354, 9.346], [1.537, 9.671, 9.27], [9.451, 4.105, 1.514], [7.158, 1.556, 3.299]]}}, "notes_on_the_results": {"known_limit": "A later test found that the cells of amorphous Si₆₀H₃₁C₉ at 2.313 g/cm³ (a packing of 105) have partly unmixed. On average, Si is 94% of the atoms in a cell's richer half and 39% in the other, where a random mix would give about 67% and 53%. The means over the cells may therefore depend on their size, and needn't be a uniform film's. "}, "run_times": ["melt and quenches on learned NEPs in LAMMPS, and an anneal on PET-MAD-S 1.6, 6 runs (128 to 130 atoms): 6,577 to 6,956 s each on 4 vCPUs (AMD EPYC).", "r²SCAN+rVV10 relaxation in VASP, 6 runs (128 to 130 atoms): 428 to 1,725 s each on 16 vCPUs (AMD EPYC, Intel Xeon).", "r²SCAN response to a field in VASP, 2 runs (129 to 130 atoms): 2,875 to 3,075 s each on 16 vCPUs (AMD EPYC).", "r²SCAN+rVV10 force constants in VASP, 2 runs (129 to 130 atoms): 838 to 1,275 s each on 16 vCPUs (AMD EPYC).", "r²SCAN+rVV10 elastic constants in VASP, 6 runs (128 to 130 atoms): 1,394 to 1,914 s each on 16 vCPUs (AMD EPYC, Intel Xeon).", "HSE06 levels in VASP, 4 runs (128 to 130 atoms): 100 to 210 s each on 16 vCPUs (AMD EPYC, Intel Xeon).", "r²SCAN optical spectrum in VASP, 4 runs (128 to 130 atoms): 522 to 1,181 s each on 16 vCPUs (AMD EPYC, Intel Xeon).", "r²SCAN response to a field in VASP, with no result, 2 runs: 70 to 91 s each on 16 vCPUs (AMD EPYC, Intel Xeon)."]}